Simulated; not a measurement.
{"formula": "Sr2CoTeO6", "space_group": "P2_1/c", "property": "magnetic ordering temperature, exchange couplings and magnons", "method": {"name": "r²SCAN+U (U = 2.3 eV on Co) fit to collinear orders' energies, with a classical Monte Carlo", "program": "The DFT code and UppASD 6.0.2", "known_error": "On oxides and fluorides with a U it was mostly too low, and came within a quarter of the measured ordering temperature for 7 of 9 in our first test but only 1 of 11 in a second, where it gave 0.1 to 2 times the measured one, and it was far too high for a ferromagnetic iodide."}, "notes": ["The couplings are from the energies of collinear orders, with the relaxed crystal held. 17 runs were made, in cells of up to 40 atoms. The k-meshes have 16 to 36 points.", "The magnons are from linear spin-wave theory without anisotropy.", "The Curie–Weiss temperature is much rougher than an ordering temperature, and can have the wrong sign where couplings compete.", "A coupling's neighbours are the number of such pairs that an atom of its first site has, on average.", "With the same couplings, quantum spins S would have mean-field and Curie–Weiss temperatures (S + 1)/S times as large as these classical ones.", "With a U the couplings and magnons may still be too strong. Classical spins order too low, which can hide that in the temperature.", "The values leave out spin–orbit coupling.", "The remaining notes are on the crystal's structure and ground state.", "In our tests on oxides, the gap in r²SCAN with a U missed measured ones by 0.5 eV on average, and was about as often too wide as too narrow.", "r²SCAN+U can choose the wrong magnetic order, or give one to a crystal that really has none."], "caution": "Some of these results are doubtful; see the notes after them.", "structure": {"cell": {"a": 5.655, "b": 5.623, "c": 9.742, "beta": 125.37}, "sites": [["Sr", "4e", 0.2533, 0.0152, 0.7503], ["Co", "2a", 0, 0, 0], ["Te", "2d", 0.5, 0, 0.5], ["O", "4e", 0.2046, 0.0064, 0.2609], ["O", "4e", 0.2689, 0.7173, 0.0293], ["O", "4e", 0.3145, 0.2373, 0.0295]], "relaxed_in": "r²SCAN+U (U = 2.3 eV on Co)", "starting_structure": "a calculated one from the Materials Project"}, "values": {"neel_temperature_K": 16, "mean_field_temperature_K": 32, "curie_weiss_temperature_K": -73, "model_keeps_the_order": true, "magnon_bandwidth_meV": 9.5, "fastest_magnon_speed_km_per_s": 1.4, "slowest_magnon_speed_km_per_s": 0.64, "mean_spins_with_what_they_induce_μB": {"Co": 3.0}, "chief_couplings": [{"pair": "Co–Co", "distance_Å": 5.63, "neighbours": 10, "spins": "60% opposed", "J_meV": {"from": -2.12, "to": -1.46}}, {"pair": "Co–Co", "distance_Å": 5.65, "neighbours": 2, "spins": "opposed", "J_meV": -1.52}, {"pair": "Co–Co", "distance_Å": 7.94, "neighbours": 2, "spins": "parallel", "J_meV": 0.15}, {"pair": "Co–Co", "distance_Å": 7.97, "neighbours": 2, "spins": "parallel", "J_meV": 0.31}]}, "measured": ["The measured magnetic order is antiferromagnetic, at 2.9 K, by neutron diffraction, on a powder (Augsburger et al., Journal of Materials Chemistry, 2005).", "The measured Néel temperature is 15 K, on a powder (Augsburger et al., Journal of Materials Chemistry, 2005).", "A real order can be non-collinear, or repeat over a longer distance than any of the few arrangements that are calculated."], "ground_state": {"method": "r²SCAN+U", "program": "dft", "energy_above_hull_meV_per_atom": 0, "magnetic_order": "antiferromagnetic"}, "notes_on_the_results": {"notes": ["They are fitted to E = −Σ J e·e over pairs of unit vectors, so a positive J favours parallel spins. There are 6 couplings, out to 8.0 Å, which take in those of longer bonds. The fit misses the energies by 0.04 meV per spin, where those energies span 14 meV per spin.", "All of one atom's couplings add up to: Co +8.22 meV. In such a sum each counts as positive where it favours this order. In the model, parallel spins lie 14 meV per spin above this order, with the structure held.", "In the model this order is stable against every small turn, so no spiral, canting or other order lies lower.", "Couplings that oppose this order cancel 43% of those that favour it. The Monte Carlo's figure is sensitive to errors in that share."]}, "run_times": {"this_property": ["r²SCAN+U single point, 16 runs (spin-polarised): from 22 s (40 atoms, 16 k-points) to 75 s (40 atoms, 18 k-points) on 16 vCPUs, summing to 11 min.", "r²SCAN+U single point (20 atoms, 36 k-points, spin-polarised): 52 s on 4 vCPUs (AMD EPYC).", "UppASD, classical Heisenberg Monte Carlo temperature scan with the model's ground state and spin waves (4 spins and 32 couplings per cell, supercells of some thousands of spins): 15 s on 16 vCPUs (AMD EPYC).", "Together these used 3.1 vCPU-hours."]}}